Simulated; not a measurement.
{"formula": "Sr5In4Al", "space_group": "P4/mmm", "property": "electric field gradients and quadrupole couplings", "method": {"name": "r²SCAN", "program": "dft", "known_error": "In our tests on 74 crystals, 83 quadrupole couplings of various elements lay typically 10% from the measured ones, and within 25% four times in five, though small ones can be far off."}, "notes": ["The gradients are for atoms at rest. Vzz is the tensor's principal value of largest size. A coupling is the size of eQVzz/h, for the isotope's tabulated quadrupole moment Q (Stone, IAEA, INDC(NDS)-0833, 2021). A site's number counts its element's sites in the structure's order.", "Spin–orbit coupling is left out, which can move the gradients at and beside In. In our tests it moved some heavy elements' by next to nothing, and Bi's in Bi₂Se₃ by over half."], "caution": "Some of these results are doubtful; see the notes after them.", "values": {"sites": {"Sr1": {"Vzz_1e21_V_per_m2": -0.05, "asymmetry": 0.0, "isotope": "87Sr", "quadrupole_coupling_size_MHz": 0.383, "highest_NQR_line_MHz": 0.064}, "Sr2": {"Vzz_1e21_V_per_m2": null}, "Sr3": {"Vzz_1e21_V_per_m2": 0.45, "asymmetry": 0.0, "isotope": "87Sr", "quadrupole_coupling_size_MHz": 3.33, "highest_NQR_line_MHz": 0.556}, "In1": {"Vzz_1e21_V_per_m2": null}, "In2": {"Vzz_1e21_V_per_m2": null}, "Al": {"Vzz_1e21_V_per_m2": 0.29, "asymmetry": 0.0, "Vzz_axis": "along c", "isotope": "27Al", "quadrupole_coupling_size_MHz": 1.03, "highest_NQR_line_MHz": 0.31}}}, "structure": {"cell": {"a": 4.035, "c": 20.179}, "sites": [["Sr", "1a", 0, 0, 0], ["Sr", "2g", 0, 0, 0.2025], ["Sr", "2g", 0, 0, 0.4042], ["In", "2h", 0.5, 0.5, 0.101], ["In", "2h", 0.5, 0.5, 0.304], ["Al", "1d", 0.5, 0.5, 0.5]], "relaxed_in": "r²SCAN", "starting_structure": "a calculated one from the Alexandria database"}, "ground_state": {"method": "r²SCAN", "program": "dft", "energy_above_hull_meV_per_atom": 56, "magnetic_order": "none"}, "notes_on_the_results": {"notes": ["In 10²¹ V/m², Vzz comes out as −0.23 (asymmetry 0.00) at Sr2, −0.24 (asymmetry 0.00) at In1 and −0.39 (asymmetry 0.00) at In2. That isn't given as a value, since it changes much with the k-points.", "At Al, a coarser mesh of k-points changes the gradient by 11%.", "By Löwdin's projections, Al's p orbital along the axis of Vzz holds 0.68 electrons, and the two across it 0.70 each on average. These counts move charge from anions to cations, so they compare only between sites with like neighbours, and to about 0.03 electron. In our tests an imbalance of under 0.2 electron followed the gradient poorly.", "At Sr1 and Sr3, a coarser mesh of k-points may change the gradient by up to a quarter, or by 0.04 × 10²¹ V/m² where it is small."]}, "run_times": {"this_property": ["r²SCAN single point with electric field gradients, 2 runs (10 atoms): 11 s (576 k-points) and 17 s (1,200 k-points) on 16 vCPUs (Intel Xeon).", "r²SCAN single point (10 atoms, 288 k-points): 39 s on 4 vCPUs (Intel Xeon).", "Together these used 10 vCPU-minutes."]}}